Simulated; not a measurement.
{"formula": "LiTaO3", "space_group": "R3m", "property": "orbital make-up of the electronic states", "method": {"name": "r²SCAN, with Löwdin's projections of the states", "program": "our DFT code", "known_error": "In our tests on 61 crystals, our DFT code and VASP agreed within 0.05 eV on a centre and 1 point on a share nine times in ten, but another choice of orbitals often changes a share by 10 to 60% of itself, and typically moves a centre by 0.1 eV, or by 0.3 for an early metal's d and 0.7 for a metal's p."}, "notes": ["Our DFT code projects the states on free atoms' orbitals, made orthogonal by Löwdin's method, and our own script averages over energy, so counts and shares are approximate.", "A shell's centre is the mean energy of the middle 80% of its filled states, over all its element's atoms, and its marks are the means around their 10% and 90% points. Its count includes its share of the bonds, so a formally empty shell has one too.", "What a shell has below the lowest energy that is counted, as in the 2s bands of N, O and F, is left out, so its count can be short.", "Energies are from the valence-band top, and states are counted down to −12 eV. A shell may have gaps between its marks, so its centre is a mean and needn't be a level. Weight in a distant band can pull a mark far out, and the centre too.", "The shares of the highest filled and the lowest empty state are means over any states that are degenerate with them. Those within 0.3 eV can differ, since a flatter band nearby can outweigh that state.", "The rest of the states lies in shells that aren't named, such as most elements' outer s, or in no orbital, as between the atoms. Most metals' empty p shells aren't projected on, so their neighbours' counts and shares take in part of that weight.", "These states are calculated without spin–orbit coupling, which would split Ta 5d.", "The remaining notes are on the crystal's structure and ground state.", "In a wide-gap oxide of Ti, V, Nb, Ta, Mo or W, the gap in r²SCAN is typically 0 to 15% below the measured edge of absorption, by our tests.", "With spin–orbit coupling a gap in r²SCAN is usually too narrow, so it needn't be nearer the real one than the gap without."], "structure": {"cell": {"a": 5.509, "c": 7.002}, "sites": [["Li", "3a", 0, 0, 0], ["Ta", "3a", 0, 0, 0.3948], ["O", "9b", 0.1602, 0.8398, 0.1917]], "relaxed_in": "r²SCAN", "starting_structure": "a calculated one from the Alexandria database"}, "values": {"filled_shells": {"Ta 5d": {"electrons_per_atom": 2.4, "centre_eV": -3.95, "lower_mark_eV": -5.4, "upper_mark_eV": -2.1}, "O 2p": {"electrons_per_atom": 5.0, "centre_eV": -2.54, "lower_mark_eV": -4.9, "upper_mark_eV": -0.8}}, "shares_within_0.3_eV_of_the_valence_band_top_percent": {"O 2p": 99, "the rest": 1}, "shares_within_0.3_eV_of_the_conduction_band_bottom_percent": {"Ta 5d": 85, "O 2p": 12, "the rest": 3}, "shares_of_the_highest_filled_state_percent": {"O 2p": 100}, "shares_of_the_lowest_empty_state_percent": {"Ta 5d": 88, "O 2p": 11, "the rest": 2}}, "ground_state": {"method": "r²SCAN", "program": "our DFT code", "energy_above_hull_meV_per_atom": 105, "magnetic_order": "none"}, "notes_on_the_results": {"notes": ["The remaining notes are on the crystal's structure and ground state.", "The crystal lies 105 meV per atom above another structure of this formula, a measured one (COD 2101846) in space group R3c."]}, "run_times": {"this_property": ["Our DFT code, r²SCAN single point with density of states (5 atoms, 7×7×7 k-mesh, 14×14×14 k-mesh for the density of states): 25 s on 4 vCPUs (Intel Xeon)."]}}